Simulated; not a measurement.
{"formula": "ScCo2Ga3", "space_group": "Cmcm", "property": "orbital make-up of the electronic states", "method": {"name": "r²SCAN, with Löwdin's projections of the states", "program": "our DFT code", "known_error": "In our tests on 61 crystals, our DFT code and VASP agreed within 0.05 eV on a centre and 1 point on a share nine times in ten, but another choice of orbitals often changes a share by 10 to 60% of itself, and typically moves a centre by 0.1 eV, or by 0.3 for an early metal's d and 0.7 for a metal's p."}, "notes": ["Our DFT code projects the states on free atoms' orbitals, made orthogonal by Löwdin's method, and our own script averages over energy, so counts and shares are approximate.", "A shell's centre is the mean energy of the middle 80% of its filled states, over all its element's atoms, and its marks are the means around their 10% and 90% points. Its count includes its share of the bonds, so a formally empty shell has one too.", "Energies are from the Fermi level, and states are counted down to −12 eV, or −17 for Sc 3d, Ga 4s and Ga 4p. A shell may have gaps between its marks, so its centre is a mean and needn't be a level. Weight in a distant band can pull a mark far out, and the centre too.", "Densities of states are of both spins, and are converged to about 5%, except beside narrow peaks and in dips. Those at the Fermi level are averaged over about 0.1 eV, so beside a steep edge they take in its tail.", "The rest of the states lies in shells that aren't named, such as most elements' outer s, or in no orbital, as between the atoms. Most metals' empty p shells aren't projected on, so their neighbours' counts and shares take in part of that weight.", "The d shell of Sc is wide enough to take in part of the neighbours' states, so its weight in the filled states and at the Fermi level can be too high.", "The remaining notes are on the crystal's structure and ground state.", "r²SCAN puts the magnetic metals Cr, Fe and Co too low in energy beside many of their compounds, so one that has been made can seem unstable, most of all where that element is among its competing phases."], "caution": "The crystal's structure or ground state is in some doubt; see the notes after the results.", "structure": {"cell": {"a": 8.69, "b": 7.69, "c": 5.248}, "sites": [["Sc", "4c", 0, 0.1212, 0.25], ["Co", "8e", 0.2707, 0, 0], ["Ga", "4c", 0, 0.4971, 0.25], ["Ga", "8g", 0.1712, 0.773, 0.25]], "relaxed_in": "r²SCAN", "starting_structure": "a calculated one from the Alexandria database"}, "values": {"filled_shells": {"Sc 3d": {"electrons_per_atom": 1.8, "centre_eV": -2.0, "lower_mark_eV": -5.6, "upper_mark_eV": -0.4}, "Co 3d": {"electrons_per_atom": 8.0, "centre_eV": -1.82, "lower_mark_eV": -3.5, "upper_mark_eV": -0.7}, "Ga 4s": {"electrons_per_atom": 1.1, "centre_eV": -6.97, "lower_mark_eV": -10.2, "upper_mark_eV": -3.1}, "Ga 4p": {"electrons_per_atom": 2.3, "centre_eV": -3.78, "lower_mark_eV": -8.3, "upper_mark_eV": -1.1}}, "states_at_the_fermi_level_per_eV_per_atom": 0.48, "mean_states_per_eV_per_atom_in_ranges_from_the_fermi_level": {"−1.5 to 0 eV": 0.98, "−0.3 to 0 eV": 0.5, "0 to 0.3 eV": 0.47, "0 to 1.5 eV": 0.55}, "shares_at_the_fermi_level_percent": {"Co 3d": 58, "Ga 4p": 20, "Sc 3d": 15, "Ga 4s": 3, "the rest": 4}, "states_at_the_fermi_level_per_eV_per_atom_of_its_element": {"Sc 3d": 0.44, "Co 3d": 0.83, "Ga 4s": 0.024, "Ga 4p": 0.19}}, "ground_state": {"method": "r²SCAN", "program": "our DFT code", "energy_above_hull_meV_per_atom": 75, "magnetic_order": "antiferromagnetic"}, "notes_on_the_results": {"notes": ["Within 1.5 eV of the Fermi level the density of states, per eV and atom and averaged over about 0.1 eV, is highest (1.68) at −1.45 eV. It stays above half of that from −2.78 to −0.68 eV, which reaches beyond those 1.5 eV. Within 1.5 eV of the Fermi level it is lowest (0.43) at +1.45 eV.", "The remaining notes are on the crystal's structure and ground state.", "DFT often gives a metal weak moments that the real one lacks, so this one's may not be real."]}, "run_times": {"this_property": ["Our DFT code, r²SCAN single point with density of states (12 atoms, 252 k-points, 1,872-point k-mesh for the density of states, spin-polarised): 3.3 min on 16 vCPUs (AMD EPYC)."]}}